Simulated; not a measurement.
{"formula": "SrMg3TiN4", "space_group": "I4_1/a", "property": "point defect", "of": {"defect": "Li on Sr's site"}, "method": {"name": "r²SCAN supercell at one k-point, searched from several starting structures in PBEsol, corrected for its size, and set against HSE06's band edges", "program": "VASP 6.6.1, with our DFT code for the band edges and the permittivity, and pydefect 0.10.1 for the correction", "known_error": "Twenty-four acceptors' levels were 0.26 eV from measured ones on average, and mostly too deep, and localised holes were up to 0.8 eV too deep; formation energies were 0.5 eV off for Schottky and Frenkel pairs, nearly all in halides, and a like calculation of neutral oxygen vacancies was 0.8 eV off."}, "notes": ["Charges from +1 to −1 were calculated, in a supercell of 72 atoms whose images lie 10.8 Å apart. There, at one mean-value k-point, away from Γ, VASP relaxed ten defect structures with PBEsol, and then, with r²SCAN, the best at each charge that the defect held. A relaxation stops, often at its first step in the second functional, once it is predicted to gain under 4 meV more in the first or 8 meV in the second, and that gain is counted. One that runs out of steps may have up to 50 meV left. The size correction (after Kumagai and Oba) uses a static permittivity of 15 to 22 by axis.", "The remaining notes are on the crystal's structure and ground state.", "The gap in r²SCAN is typically 20 to 30% too narrow, by our tests."], "caution": "Some of these results are doubtful; see the notes after them.", "values": {"host_band_gap_eV": 3.59, "stable_charges": [0, -1], "further_charges_may_be_stable": true, "transition_levels": [{"charges": "0/-1", "above_valence_band_eV": 0.45, "below_conduction_band_eV": 3.14}], "formation_energy_with_fermi_level_at_valence_band_top_eV": {"0": 2.63, "-1": 3.09}, "formation_energy_with_fermi_level_in_mid_gap_eV": 1.29, "growth_for_these_energies": {"favours_the_defect": "most", "chemical_potentials_from_elements_at_0_K_eV": {"Li": -0.5, "Sr": -1.38}, "in_equilibrium_with": ["N₂ gas at 1000 K and 1 bar", "solid Mg₃N₂ from the Materials Project", "solid Li₅TiN₃ from the Materials Project", "solid MgTiN₂ from the Materials Project"]}, "unpaired_electrons": {"0": 1, "-1": 0}}, "structure": {"origin_choice": 2, "cell": {"a": 11.845, "c": 13.731}, "sites": [["Sr", "16f", 0.2446, 0.0042, 0.3155], ["Mg", "16f", 0.0158, 0.4021, 0.8177], ["Mg", "16f", 0.023, 0.4083, 0.5596], ["Mg", "16f", 0.0237, 0.4078, 0.0626], ["Ti", "16f", 0.0273, 0.4205, 0.31], ["N", "16f", 0.0631, 0.0862, 0.4276], ["N", "16f", 0.0657, 0.0787, 0.1943], ["N", "16f", 0.0758, 0.0759, 0.6864], ["N", "16f", 0.0848, 0.0837, 0.9422]], "relaxed_in": "r²SCAN", "starting_structure": "a guess, made by putting other elements into another crystal's structure, and relaxing or resizing it with learned potentials"}, "ground_state": {"method": "r²SCAN", "program": "our DFT code", "energy_above_hull_meV_per_atom": 0, "magnetic_order": "none"}, "notes_on_the_results": {"notes": ["Aligned by the mean electrostatic potential, HSE06's valence-band top lies 0.51 eV below r²SCAN's, and its conduction-band bottom 0.03 eV above r²SCAN's, whose gap is 3.06 eV with the supercell's settings. Unless it is said below, a deep level stays put while those edges move, so its depth changes by that edge's shift.", "At the level (0/−1) the hole is localised on and around one N (one with 3 Mg, 1 Sr and 1 Ti neighbours), though it is at the point of spreading. Its energy is taken from the orbital that it empties, in the distorted cell with that orbital filled, since r²SCAN would spread it out, and moves with the valence-band top from r²SCAN to HSE06. In our tests holes that spread this far over their neighbours came out 0.2 to 0.3 eV too deep in a cell of the usual size. It isn't known whether the defect can turn positive, since no starting structure put a second hole into the first one's distortion.", "At a charge of −1, it has 4 N at 2.34 to 2.92 Å, 2 Mg at 2.76 to 3.22 Å and 2 Ti at 3.09 to 3.16 Å, where Sr had 8 N at 2.76 to 3.10 Å, 3 Mg at 3.34 Å and 3 Ti at 3.34 Å (of which 2 Mg are now 3.53 to 3.61 Å away, 1 Ti is now 3.81 Å away and 4 N are now 3.02 to 3.71 Å away), and lies 0.6 Å off the site. At a charge of 0 the defect has the localised hole. 33% of its orbital is on one N, with 37% in all on three more N nearby. The first N's bond to Ti, of 1.91 Å, lengthens by 0.02 Å, its 3 bonds to Mg, of 2.02 to 2.09 Å, lengthen by 0.06 Å, and its bond to Sr, of 2.92 Å, lengthens by 0.01 Å. Farther out, one Li at 3.02 Å moves most, by 0.29 Å.", "The following capture's numbers are only for information, and aren't settled, since the carrier is loosely trapped, and in GaN such a one's emission came out 0.8 eV too low. At a charge of 0 the defect can capture an electron from the conduction-band bottom, which frees 3.14 eV. The atoms then move, by 1.7 amu^½ Å in mass-weighted distance, and give 0.54 eV to phonons, so the emission peaks at 2.60 eV. Of that relaxation, 0.24 eV is the correction for the cell's size, mostly for the ions' polarisation beyond it. The motion and its forces are only those within the cell. By the forces that set off that motion, the phonons' mean energy is 64 meV, and so the Huang–Rhys factor is 8.5. That makes the band 0.44 eV wide at half its height in the cold, and 0.48 eV at 300 K. The two states' parabolas cross 3.1 eV up, which is the classical barrier to capture without light. Any error in HSE06's gap passes into these energies.", "With the Fermi level at the valence-band top, the formation energy is 4.11 eV at a charge of +1. By these runs that charge is never stable, and in a larger cell the defect may not keep it.", "N₂ is taken as no richer than at 1000 K and 1 bar, and all else is at 0 K. With the Fermi level less than 0.51 eV below the conduction-band bottom its energy is below zero, so it would form until it had pushed the Fermi level back.", "Only the nearest neighbours are listed, so longer bonds may be left out. HSE06 often makes so wide a gap too narrow, by a few tenths of an eV or, in the widest, by over 2 eV, so levels may lie further from one edge or both than is given, and one just inside the true gap may be missed. The edges' error also passes into the formation energies of charged states, and of those with a shallow or localised carrier."]}, "run_times": {"this_property": ["Our DFT code, r²SCAN single point (72 atoms, 16 k-points): 14 s on 16 vCPUs (Intel Xeon).", "Our DFT code, HSE06 single point with band energies (72 atoms, 2×2×2 k-mesh, bands at 2 k-points): 4.5 min on 32 vCPUs (Intel Xeon).", "Our DFT code, r²SCAN single point with band energies (72 atoms, 3×3×3 k-mesh, bands at 4 k-points): 13 s on 16 vCPUs (AMD EPYC).", "Our DFT code, r²SCAN DFPT Γ-point phonons, permittivity and Born charges with their ground state (72 atoms, 16 k-points, further k-points of its own for the field's response): 10 min on 16 vCPUs (Intel Xeon).", "pydefect, finite-size charge corrections, 20 runs: 2 to 4 s each on 4 vCPUs (Intel Xeon), summing to 44 s.", "Its runs, timed or not, include those on the perfect crystal, and any on an element, but not those behind its hull of competing phases."]}}